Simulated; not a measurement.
{"series": "B between the atoms in GaAs, at each charge, as a scatterer of heat", "what_changes": "the charge", "about": "These values are gathered from the members' own records, and the series may have further members that aren't given here. A pair of members is compared in the methods that have both. The methods disagree on it if two put it in opposite orders, each by more than any stated margin, and it's otherwise too close to tell if one is within that margin. Signs are counted likewise. A percentage is null where the mean size is within the margin. Agreement between methods doesn't show that they're right.", "quantities": [{"quantity": "the thermal resistivity that 1e20 defects per cm³ add at 300 K, in m K/kW", "methods_and_checks": ["Each value is from VASP's force constants in that method, our T-matrix for one defect, and phono3py's Boltzmann equation, with our own sum over the three lowest branches. HSE06 and PBEsol take part of their force constants from r²SCAN, so the three aren't independent. Scattering by free carriers is left out, and for dopants that give them the measured added resistivity is typically four times r²SCAN's. For other impurities r²SCAN's is typically off by a factor of 1.6, either way. Both missed our pass mark of 1.5. Defects nearly always lower the conductivity, so the tally of signs says little here."], "members": [{"member": "a charge of +1", "r²SCAN": 21.3, "HSE06": 19.3, "PBEsol": 23.2}, {"member": "a charge of −1", "r²SCAN": 38.3, "HSE06": 35.7, "PBEsol": 42.9}], "agreement": {"all methods": {"on_each_member's_sign": {"agree": 2, "disagree": 0}, "on_each_pair's_order": {"agree": 1, "disagree": 0}}, "HSE06 against r²SCAN": {"on_each_member's_sign": {"agree": 2, "disagree": 0}, "on_each_pair's_order": {"agree": 1, "disagree": 0}, "mean_difference": -2.3, "mean_absolute_difference_as_percent_of_the_mean_size": 7.7, "mean_absolute_difference_in_changes_between_members_as_percent_of_their_mean_size": 3.5}, "PBEsol against r²SCAN": {"on_each_member's_sign": {"agree": 2, "disagree": 0}, "on_each_pair's_order": {"agree": 1, "disagree": 0}, "mean_difference": 3.25, "mean_absolute_difference_as_percent_of_the_mean_size": 10.9, "mean_absolute_difference_in_changes_between_members_as_percent_of_their_mean_size": 15.9}}}, {"quantity": "the fall in the conductivity, as a mean over directions, at 300 K with 1e20 defects per cm³, in per cent", "methods_and_checks": ["Each value is from VASP's force constants in that method, our T-matrix for one defect, and phono3py's Boltzmann equation, with our own sum over the three lowest branches. HSE06 and PBEsol take part of their force constants from r²SCAN, so the three aren't independent. Scattering by free carriers is left out, and for dopants that give them the measured added resistivity is typically four times r²SCAN's. For other impurities r²SCAN's is typically off by a factor of 1.6, either way. Both missed our pass mark of 1.5. Defects nearly always lower the conductivity, so the tally of signs says little here."], "members": [{"member": "a charge of +1", "r²SCAN": 47.9, "HSE06": 47.5, "PBEsol": 46.1}, {"member": "a charge of −1", "r²SCAN": 62.3, "HSE06": 62.6, "PBEsol": 61.3}], "agreement": {"margin": 1.0, "all methods": {"on_each_member's_sign": {"agree": 2, "disagree": 0}, "on_each_pair's_order": {"agree": 1, "disagree": 0}}, "HSE06 against r²SCAN": {"on_each_member's_sign": {"agree": 2, "disagree": 0}, "on_each_pair's_order": {"agree": 1, "disagree": 0}, "mean_difference": -0.05, "mean_absolute_difference_as_percent_of_the_mean_size": 0.6, "mean_absolute_difference_in_changes_between_members_as_percent_of_their_mean_size": 4.9}, "PBEsol against r²SCAN": {"on_each_member's_sign": {"agree": 2, "disagree": 0}, "on_each_pair's_order": {"agree": 1, "disagree": 0}, "mean_difference": -1.4, "mean_absolute_difference_as_percent_of_the_mean_size": 2.5, "mean_absolute_difference_in_changes_between_members_as_percent_of_their_mean_size": 5.6}}}]}